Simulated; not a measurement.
{"formula": "Ba2SrAu2", "space_group": "P4/mbm", "property": "relaxed structure and formation energy", "method": {"name": "r²SCAN", "program": "dft", "known_error": "On alloys and other crystals with few anions or none in our tests, it missed measured formation enthalpies by 0.05 eV per atom and volumes by 1.5% on average. Its competing phases and elements may have used any of our builds. Put on one zero, their energies agreed within 0.13 meV per atom in nine of ten, but about one magnetic run in fifty ended in another state."}, "notes": ["A learned potential took the relaxation's first steps, and DFT finished it. No distortion of lower symmetry was looked for, except any that an order of spins or orbitals brings, so the crystal may be unstable against one.", "The values with spin–orbit coupling rest on a further run, with no atom moved. All the others leave it out.", "The hull is built from a list of measured and predicted phases of these elements, in the same method. Most of those were relaxed by a learned potential and then loosely by DFT, which in a few left the potential's cell as it was.", "In our tests the cohesive energies of 22 transition metals missed by 0.4 eV per atom on average, and a compound carries its elements' errors in proportion.", "The states at the Fermi level are averaged over about 0.1 eV.", "The formation energy is relative to bcc Ba, fcc Sr (ferromagnetic in r²SCAN, unlike the real metal; the moments lower that metal by about 8 meV per Sr atom) and fcc Au.", "Our list of phases has no other structure of this formula, so none was compared."], "values": {"formation_energy_eV_per_atom": -0.658, "energy_above_hull_meV_per_atom": 16, "cohesive_energy_eV_per_atom": 3.2, "band_gap_eV": 0.0, "states_at_fermi_level_per_eV_per_atom": 0.71, "unenhanced_sommerfeld_coefficient_mJ_per_K2_per_mol_of_atoms": 1.66, "density_g_per_cm3": 6.98, "volume_Å3_per_atom": 35.98, "magnetic_order": "none", "formation_energy_with_spin_orbit_eV_per_atom": -0.653, "band_gap_with_spin_orbit_eV": 0.0, "states_at_fermi_level_with_spin_orbit_per_eV_per_atom": 0.77, "dimensions_of_bonding": 3, "is_polar": false, "nearest_neighbours_Å": {"Sr–Au": 3.38, "Ba–Au": 3.4}, "neighbours": {"Ba": "6 Au (2 at 3.40 and 4 at 3.52 Å), 1 Ba at 3.87 Å and 4 Sr at 4.06 Å", "Sr": "4 Au at 3.38 Å and 8 Ba at 4.06 Å", "Au": "2 Sr at 3.38 Å, 6 Ba (2 at 3.40 and 4 at 3.52 Å) and 1 Au at 3.60 Å"}, "lowest_mixture_of_other_formulas": [{"formula": "Ba2Sr3Au4", "space_group": "P2_1/c", "share_of_atoms": 0.491, "formation_energy_eV_per_atom": -0.75, "structure_is_from": "Alexandria"}, {"formula": "Ba5SrAu3", "space_group": "P2/m", "share_of_atoms": 0.327, "formation_energy_eV_per_atom": -0.569, "structure_is_from": "Alexandria"}, {"formula": "Ba3Au2", "space_group": "R-3", "share_of_atoms": 0.182, "formation_energy_eV_per_atom": -0.657, "structure_is_from": "the Materials Project"}], "energy_above_that_mixture_meV_per_atom": 16}, "structure": {"cell": {"a": 8.8, "c": 4.646}, "sites": [["Ba", "4g", 0.1555, 0.6555, 0], ["Sr", "2b", 0, 0, 0.5], ["Au", "4h", 0.3555, 0.8555, 0.5]], "relaxed_in": "r²SCAN", "before_relaxation": {"source": "a calculated one from the Open Quantum Materials Database", "space_group": "P4/mbm", "cell": {"a": 8.783, "c": 4.685}, "sites": [["Ba", "4g", 0.1586, 0.6586, 0], ["Sr", "2b", 0, 0, 0.5], ["Au", "4h", 0.359, 0.859, 0.5]]}}, "notes_on_the_results": {"notes": ["The relaxed crystal is itself among the listed phases, one from OQMD.", "No lower state came from starting with parallel spins."]}, "run_times": {"relaxation_and_ground_state": ["The learned potential PET-MAD, first guess at the structure, which DFT may not use (10 atoms): 13 s on 4 vCPUs (AMD EPYC).", "r²SCAN single point, 4 runs (10 atoms): from 9 s (80 k-points, light settings) to 22 s (80 k-points, spin-polarised, light settings) on 4 vCPUs (AMD EPYC), summing to 62 s.", "r²SCAN relaxation, 2 runs (10 atoms): 11 s (108 k-points, 6 steps) and 11 s (252 k-points, 3 steps) on 16 vCPUs (AMD EPYC).", "r²SCAN single point with band energies (10 atoms, 160 k-points, bands at 74 k-points): 14 s on 16 vCPUs (AMD EPYC).", "r²SCAN single point with density of states (10 atoms, 64 k-points, 512-point k-mesh for the density of states): 26 s on 4 vCPUs (AMD EPYC).", "r²SCAN+SOC single point with density of states (10 atoms, 64 k-points, 512-point k-mesh for the density of states): 31 s on 16 vCPUs (AMD EPYC).", "Together these used 25 vCPU-minutes."]}}